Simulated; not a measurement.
{"formula": "Sr6NiPd", "space_group": "P-31c", "property": "a calculation that gave no result", "of": {"calculation": "the spins' linear response", "settings": {"transition": "Curie", "functional": "r2SCAN"}}, "method": {"name": "the spins' linear response, for the crystal as relaxed in r²SCAN", "program": "dft"}, "caution": "The crystal's structure or ground state is in some doubt; see the notes after the results.", "structure": {"cell": {"a": 7.391, "c": 14.328}, "sites": [["Sr", "12i", 0.0089, 0.3301, 0.123], ["Ni", "2b", 0, 0, 0], ["Pd", "2c", "1/3", "2/3", 0.25]], "relaxed_in": "r²SCAN", "starting_structure": "a calculated one from the Alexandria database"}, "ground_state": {"method": "r²SCAN", "program": "dft", "energy_above_hull_meV_per_atom": 47, "magnetic_order": "ferromagnetic", "kind_of_order_is_decided_in_this_method": false}, "notes_on_the_results": {"notes": ["The calculation in r²SCAN gave no ordering temperature. The response couldn't be completed, as happens where a moment dies on the finer mesh or the state is unstable, so there are no values.", "The remaining notes are on the crystal's structure and ground state.", "The magnetic order is undecided, since the lowest states are too close to rank with confidence. DFT often gives a metal weak moments that the real one lacks, so this one's may not be real."]}, "run_times": {"this_calculation": ["r²SCAN single point (16 atoms, 32 k-points, spin-polarised, light settings): 46 s on 4 vCPUs (Intel Xeon).", "r²SCAN single point with exchange couplings, stopped by an error (16 atoms, 196 k-points, spin-polarised): 6.5 min on 16 vCPUs (Intel Xeon).", "Together these used 1.8 vCPU-hours."]}}